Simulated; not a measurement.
{"formula": "KGaPH", "space_group": "P3m1", "property": "band gap", "method": {"name": "HSE06, without phonons or spin–orbit coupling, but for the values that name the coupling", "program": "dft", "known_error": "In our tests on 150 semiconductors to which it gave 1 to 4 eV, HSE06 missed the measured gap by 0.3 eV on average, and was up to about 1 eV too narrow in ionic ones."}, "structure": {"cell": {"a": 3.924, "c": 5.964}, "sites": [["K", "1a", 0, 0, 0], ["Ga", "1b", "1/3", "2/3", 0.4728], ["P", "1c", "2/3", "1/3", 0.6003], ["H", "1b", "1/3", "2/3", 0.1992]], "relaxed_in": "r²SCAN", "starting_structure": "a calculated one, made by putting other elements into a structure from the Materials Project or the Crystallography Open Database and relaxing it with the learned potential PET-OMat"}, "values": {"band_gap_eV": 2.77, "gap_type": "direct", "valence_top_at": "A", "conduction_bottom_at": "A", "least_direct_gap_eV": 2.77, "band_gap_with_spin_orbit_eV": 2.74}, "ground_state": {"method": "r²SCAN", "program": "dft", "energy_above_hull_meV_per_atom": 0, "band_gap_eV": 2.33, "magnetic_order": "none"}, "notes_on_the_results": {"notes": ["The gap with spin–orbit coupling is HSE06's, less the 0.03 eV that the coupling takes from the gap in r²SCAN on this structure."]}, "run_times": {"this_property": ["HSE06 single point with band energies (4 atoms, 144 k-points, bands at 2 k-points): 11 s on 16 vCPUs (AMD EPYC).", "r²SCAN+SOC single point with band energies (4 atoms, 144 k-points, with a search for the band edges over many further k-points): 14 s on 4 vCPUs (AMD EPYC).", "Together these used 3.9 vCPU-minutes.", "Of these, the runs added for a study of the band edges with spin–orbit coupling (methods run: r²SCAN+SOC) used 56 vCPU-seconds.", "A calculation may also rest on runs that weren't added for it."]}}